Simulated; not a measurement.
{"fragment": "Ta(HI)NI2", "formula": "TaHNI3", "face": "ε-TaN(10-11)", "about": "Part of a network of reactions for the thermal atomic layer deposition of TaN on itself. The slab was cut from the crystal at rev-vdW-DF2's lattice (a = 5.210, c = 2.913 Å), and is 9.2 Å thick, with its lowest 58% of atoms held and N outermost. In rev-vdW-DF2 it had the lowest surface energy of 12 endings with the film's own formula, of 4 low-index faces that aren't polar, each in its smallest cell. In rev-vdW-DF2's tests of this slab with Cl, CO and an adatom, a finer k-mesh than the energies' moved an energy of adsorption by up to 0.02 eV (0.7%), a wider cell (where the site was the same) by 0.006 eV (0.3%), and more held layers by 0.03 eV (1.1%), where the percentages are of those energies' mean size. Vibrations are taken on a rigid slab, so by the reduced mass the stretch of a bond to one of its N, other than H's, can be a quarter or more too low. The film is taken to be this form of the crystal, though it may grow in another, or be amorphous.", "method": "Plane-wave PAW DFT. rev-vdW-DF2 made the structures and vibrations, from starts that learned potentials proposed, and r²SCAN+rVV10, optB88-vdW and RPBE are single points on those structures. optB88-vdW is close kin to rev-vdW-DF2, so their agreement shows little, and RPBE has no dispersion, so it binds large fragments too weakly. A star marks what is adsorbed. Each fragment is alone in its cell on a clean face, where a film that grows is crowded and rough. Energies are electronic, with no zero-point energy unless they say so. The slab is Ta48N48, with its lowest 56 atoms held, in a cell of 1.12 nm² by 27.5 Å, with a dipole correction. Its k-mesh is 2×2 shifted for structures and 3×3 shifted for energies, which are extrapolated from a Gaussian smearing of 0.2 eV. Each energy had a search for lower electronic states. rev-vdW-DF2's also tested for a magnet, and the other methods have spin only where it found one. Free molecules and solids were relaxed in rev-vdW-DF2 too, in cells and meshes of their own, and each method has one cutoff for them and the slab. Atoms count as bonded within 1.22 times the sum of their covalent radii plus 0.1 Å, and hollows of different stacking aren't told apart. Wavenumbers are with the slab held still, so by the reduced mass the stretch of a bond to one of its atoms is too low, by up to about half where that atom is much the lighter.", "search": "The learned potential PET-MAD relaxed 112 starts, which were made by docking it at random sites. It then tried 96 changes to the lowest. Another learned potential relaxed 144 more starts. DFT relaxed 5 of the proposed structures.", "known_errors": ["Against 9 binding energies of H, O and small molecules on Ru, Rh and Ir, derived from measurements, the mean absolute error was 0.33 eV (29% of the mean size) in rev-vdW-DF2, 0.49 (43%) in r²SCAN+rVV10, 0.33 (29%) in optB88-vdW and 0.29 (25%) in RPBE. In rev-vdW-DF2, all of them were too strong. RPBE's error is mostly that of NH₃ and two alkanes, which it binds too weakly or not at all. In rev-vdW-DF2, 7 differences between them of over 0.2 eV (0.61 on average) were 25% off, and 100% had the right sign. So rev-vdW-DF2 missed our pass mark (0.2 eV and 25%, with differences under 50% off and 85% right in sign). Trends between faces are barely tested. No measured case had a halogen, a precursor or a large ligand, or was on Mo or a compound.", "In all 26 whole reactions that were checked against tabulated enthalpies (of metal halides, carbonyls and RuO₄), all four methods put the way from the gaseous precursor to the film too far uphill, by a mean 1.6 to 1.9 eV a molecule (47% to 57% of the mean size). Their spread doesn't show this error, and how it's shared among the steps is unknown.", "A random 75 early fragments were searched again, about three times as hard and from another seed. In rev-vdW-DF2 that found a state over 0.1 eV lower (3% of a mean formation energy) in 6 of them, by at most 0.8 eV. The larger ones among them had had about 50 to 65 starts on PET-MAD, where later ones have 112."], "first_starts_that_became_something_else_on_PET-MAD": {"TaNI2* + H* + I*": 40, "TaNI3* + H*": 24, "TaNI2* + HI*": 14, "Ta(HI)NI* + I*": 6, "others": 20}, "formation_energy_eV": {"reaction": "Ta(solid) + 3 HI(g) + NH3(g) → Ta(HI)NI2* + 2.5 H2(g)", "rev-vdW-DF2": -6.04, "r²SCAN+rVV10": -6.48, "optB88-vdW": -6.4, "RPBE": -4.3, "range": "2.18 eV, 38% of their mean size (0.44 eV without RPBE)", "signs": "agree"}, "in_rev-vdW-DF2": {"bonded": "Ta to 1 N and 2 Ta; I to 1 Ta (×2); N to 2 Ta", "bonds_to_the_slab_Å": {"Ta1–N(s)": [2.02], "Ta1–Ta(s)": [2.92, 3.06], "I4–Ta(s)": [3.01], "I5–Ta(s)": [2.86], "N6–Ta(s)": [2.1, 2.25]}, "own_bonds_Å": {"Ta1–I2": 2.87, "I2–H3": 1.67, "Ta1–I4": 2.95, "Ta1–I5": 2.83, "Ta1–N6": 1.85}, "bader_charge_e": -0.75, "bader_charges_e": {"Ta1": 1.72, "I2": 0.05, "H3": -0.06, "I4": -0.52, "I5": -0.5, "N6": -1.43}, "work_function_eV": {"clean": 4.28, "with_it": 3.46}, "d_band_centre_of_the_bonded_atoms_when_clean_eV": 0.86, "largest_move_of_a_slab_atom_Å": 0.12, "wavenumbers_cm-1": "23 26 34 39 60 80 92 95 100 136 159 180 234 282 402 461 828 1846", "poses_and_their_eV_above_it_on_the_structures_mesh": [["Ta to 1 N and 2 Ta; I to 1 Ta (×2); N to 2 Ta", 0.0], ["Ta to 2 N and 4 Ta; I to 2 Ta (×2); N to 2 Ta", 0.02], ["Ta to 2 N and 4 Ta; I to 2 Ta (×2); N to 2 Ta", 0.05]], "structure_Å": "Ta1 0.00 0.00 1.57; I2 -0.38 0.93 4.26; H3 0.95 1.89 4.59; I4 2.89 0.15 2.14; I5 -1.85 -2.03 2.25; N6 -0.42 1.55 0.66; Ta(s) 0.23 0.60 -1.27; Ta(s) -1.03 -2.02 -0.49; N(s) 0.74 -1.07 0.04; Ta(s) 4.30 0.62 -0.48; Ta(s) -1.05 3.19 -0.49"}, "doubts": ["Some of these results are doubtful; see the notes after them."], "notes_on_the_results": {"doubts": ["In DFT 2 of its 5 starts didn't stay whole, and the lowest of those became TaHNI* + 2 I*, so this minimum may be a high and short-lived one, whose energy is no guide to how strongly the face binds it."]}, "run_times": ["a search for a fragment's poses with the learned potential PET-MAD (102 atoms): 922 s on 16 vCPUs (AMD EPYC).", "relaxations with a learned potential, and not DFT (102 atoms): 29 s on one shared H100.", "rev-vdW-DF2 relaxation of a slab, 6 runs (96 to 102 atoms): 72 to 959 s each on 16 vCPUs (AMD EPYC, Intel Xeon).", "rev-vdW-DF2 single point on a slab, with a search for lower electronic states, 4 runs (96 to 102 atoms): 88 to 987 s each on 16 vCPUs (AMD EPYC, Intel Xeon).", "r²SCAN+rVV10 single point on a slab, with a search for lower electronic states, 2 runs (96 to 102 atoms): 280 to 425 s each on 16 vCPUs (AMD EPYC).", "optB88-vdW single point on a slab, with a search for lower electronic states, 2 runs (96 to 102 atoms): 127 to 142 s each on 16 vCPUs (AMD EPYC, Intel Xeon).", "RPBE single point on a slab, with a search for lower electronic states, 2 runs (96 to 102 atoms): 103 to 155 s each on 16 vCPUs (Intel Xeon).", "rev-vdW-DF2 force constants of an adsorbate by finite differences in the DFT code (102 atoms): 1,722 s on 16 vCPUs (Intel Xeon)."]}